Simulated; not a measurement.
{"material": "amorphous ZrO₂", "defect": "Ce in place of Zr", "method": "These results are calculated by density functional theory, in the hybrid HSE06 unless a key names another functional. The film is modelled by 6 periodic cells, with no surface, which were chosen from 12 for a low energy and a wide gap. First the learned potential PET-MAD-S 1.6 quenched them from the melt at about 70 K/ps, with springs to keep hot anions from pairing. r²SCAN then aged each by keeping whichever of over 100 local disturbances lowered it, and r²SCAN+rVV10 relaxed it to zero stress. Plain r²SCAN then relaxed its atoms once more. Each site is a random Zr atom of a cell. The film only relaxes about the defect, and isn't melted or annealed with it, so an impurity that was there during growth may be bonded otherwise. Our plane-wave PAW DFT code relaxed each charge at fixed volume and spin, first in r²SCAN (500 eV) from distorted starts and from the neighbouring charges' structures, and then in HSE06 (450 eV) from the best of those, at Γ. Spin–orbit coupling and zero-point motion are left out. Charged cells have Kumagai and Oba's correction, and vertical levels that of Gake et al., both in our own code, with the film's dielectric constants from perturbation theory in r²SCAN, at Γ in one to three of its cells.", "known_error": "In our tests, mostly on vacancies, H and main-group guests in oxides and nitrides, a site's thermodynamic level in HSE06 moved by 0.05 eV in VASP at the same structures (root mean square), by 0.2 in a cell four times as large, and by 0.2 with 60% more starts, which moved a mean of six sites by 0.1. Most hardly moved, and a few by 1 eV or more. Those starts moved HSE06's vertical levels by 0.4 eV, and formation energies in both HSE06 and r²SCAN by 0.2, apart from two sites in Si₃N₄. Where we compared them, HSE06's gaps of such cells lay from about 1.5 eV under measured ones (SiO₂ and AlN) to about 1 over (Nb₂O₅), so whether a level near an edge is in a real film's gap isn't settled.", "check_against_measurements": "In HSE06, eleven vertical levels in amorphous oxides were 0.9 eV from measured absorption, photoemission and detrapping energies (root mean square), which misses our bar of 0.6, though an absorption also has the attraction that these leave out. The error in a change was 1.2 eV, against 2.1 for predicting none. HSE06's thermodynamic levels in two silicate glasses failed against redox potentials in melts: under 80% of pairs were in order, and changes were worse than predicting none. A melt compensates each charge and these cells don't, and the errors follow the defect's charge, by about 1 eV for each unit.", "definitions": "A level is the Fermi level at which two relaxed charges are equal in energy, whatever barrier lies between them. A vertical level keeps the atoms of its first charge, and has no attraction between electron and hole. Each method's edges are its own highest filled and lowest empty levels of the same cell with nothing added. They can be tail states, and they and the film's own traps can lie on the miscoordinated atoms that a fast quench leaves. U is the level at which a charge gains an electron less that at which it loses one. It is given only at sites where every carrier is on or beside the defect, and the spin on the Ce changes in both steps with no bond between anions made or broken, so its mean needn't be the difference of the mean levels. A carrier counts as spread if under about half of it lies in a sphere of 15 atoms' volume. So small a cell can't hold a shallow, hydrogen-like state. A state with no unpaired electron is spin-restricted. Each method has its own state of each charge, which is the lowest that it found, except that one with a spread carrier has to be 0.7 eV lower to count, and one with a carrier trapped elsewhere 0.5 eV. Charges that weren't tried can be lower, as the film itself can trap further carriers. A bond is any contact within 0.45 Å of the covalent radii's sum that no third atom bridges at over 80°. Formation energies have the Fermi level at the method's own valence edge, and exchange atoms with fcc Ce and ω-Zr. They leave out what the glass itself gained, where undoing the defect shows a gain. If the Ce held all the change, its formal valence would be the charge plus 4.", "charges_tried": ["+1", "0", "−1"], "sites": 6, "levels": [{"charges": "+1/0", "above_valence_edge_in_hse06_ev": {"mean": 0.81, "standard_deviation": 0.18, "sites": 6}, "below_conduction_edge_in_hse06_ev": {"mean": 4.4, "standard_deviation": 0.24, "sites": 6}, "above_valence_edge_by_site_in_hse06_ev": [0.85, 0.8, 0.95, 0.87, 0.93, 0.47], "above_valence_edge_where_all_carriers_are_on_or_beside_the_defect_in_hse06_ev": {"mean": 0.71, "standard_deviation": 0.34, "sites": 2}, "above_valence_edge_in_r2scan_ev": {"mean": 0.14, "standard_deviation": 0.2, "sites": 6}, "notes_on_hse06": ["At 4 of the 6 sites a carrier lies mainly on the film's atoms beyond the defect's first neighbours at charge +1, in a trap that the film has anyway or that the defect made.", "At 2 of the 6 sites the spin changes on the atoms beside the Ce, and hardly on the Ce itself."]}, {"charges": "0/−1", "above_valence_edge_in_hse06_ev": {"mean": 3.05, "standard_deviation": 0.25, "sites": 6}, "below_conduction_edge_in_hse06_ev": {"mean": 2.16, "standard_deviation": 0.27, "sites": 6}, "above_valence_edge_by_site_in_hse06_ev": [3.11, 3.29, 3.28, 3.0, 2.62, 3.03], "above_valence_edge_in_r2scan_ev": {"mean": 2.68, "standard_deviation": 0.21, "sites": 6}}], "vertical_levels": [{"from_charge": "+1", "to_charge": "0", "above_valence_edge_in_hse06_ev": {"mean": 2.26, "standard_deviation": 0.22, "sites": 2}, "below_conduction_edge_in_hse06_ev": {"mean": 2.93, "standard_deviation": 0.28, "sites": 2}, "above_valence_edge_by_site_in_hse06_ev": [null, null, 2.41, null, null, 2.11], "notes_on_hse06": ["At 4 of the 6 sites there is no value, as a carrier lay away from the defect, the orbital nearest the gap wasn't the defect's, the changed state wasn't found on it, or a calculation failed. The mean leaves such sites out."]}, {"from_charge": "0", "to_charge": "−1", "above_valence_edge_in_hse06_ev": {"mean": 4.19, "standard_deviation": 0.24, "sites": 6}, "below_conduction_edge_in_hse06_ev": {"mean": 1.02, "standard_deviation": 0.26, "sites": 6}, "above_valence_edge_by_site_in_hse06_ev": [4.32, 4.42, 4.32, 4.2, 3.75, 4.16]}, {"from_charge": "−1", "to_charge": "0", "above_valence_edge_in_hse06_ev": {"mean": 1.92, "standard_deviation": 0.25, "sites": 6}, "below_conduction_edge_in_hse06_ev": {"mean": 3.28, "standard_deviation": 0.28, "sites": 6}, "above_valence_edge_by_site_in_hse06_ev": [1.88, 2.14, 2.25, 1.83, 1.54, 1.91]}], "states_in_hse06": [{"charge": "+1", "sites_by_where_its_carriers_lie": {"some trapped elsewhere in the film": 4, "on or beside the defect": 2}, "sites_where_it_is_the_lowest_of_the_charges_tried_somewhere_in_the_gap": 6, "sites_by_unpaired_electrons": {"1": 6}, "sites_by_element_with_most_spin": {"O": 6}, "the_guests_spin_and_bonds_are_of": "the 2 of these sites with no carrier elsewhere", "spin_on_the_added_Ce_where_the_state_has_unpaired_electrons": {"mean": -0.01, "standard_deviation": 0.01, "sites": 2}, "bonds_of_the_added_Ce": {"O": {"mean_number": 8.0, "mean_length_angstrom": 2.38}}, "formation_energy_in_r2scan_ev": {"mean": 0.49, "standard_deviation": 0.32, "sites": 6}}, {"charge": "0", "sites_where_it_is_the_lowest_of_the_charges_tried_somewhere_in_the_gap": 6, "sites_by_unpaired_electrons": {"0": 6}, "bonds_of_the_added_Ce": {"O": {"mean_number": 6.8, "mean_length_angstrom": 2.32}}, "formation_energy_in_r2scan_ev": {"mean": 0.63, "standard_deviation": 0.23, "sites": 6}}, {"charge": "−1", "sites_by_where_its_carriers_lie": {"on or beside the defect": 6}, "sites_where_it_is_the_lowest_of_the_charges_tried_somewhere_in_the_gap": 6, "sites_by_unpaired_electrons": {"1": 6}, "sites_by_element_with_most_spin": {"Ce": 6}, "spin_on_the_added_Ce_where_the_state_has_unpaired_electrons": {"mean": 0.98, "standard_deviation": 0.01, "sites": 6}, "bonds_of_the_added_Ce": {"O": {"mean_number": 7.2, "mean_length_angstrom": 2.44}}, "formation_energy_in_r2scan_ev": {"mean": 3.31, "standard_deviation": 0.37, "sites": 6}}], "film": {"cells": 6, "atoms_in_a_cell": {"O": 72, "Zr": 36}, "atoms_of_all_its_cells_by_number_of_bonds_in_r2scan": {"O": {"2": 12, "3": 262, "4": 156, "5": 2}, "Zr": {"5": 6, "6": 79, "7": 109, "8": 21, "9": 1}}, "density_in_r2scan_rvv10_g_per_cm3": 5.51, "static_dielectric_constant_in_r2scan": 21.55, "electronic_dielectric_constant_in_r2scan": 4.72, "gap_in_hse06_ev": 5.21, "gap_in_r2scan_ev": 4.05, "cells_found_to_trap_one_hole_stably_with_nothing_added_in_hse06": "6 of 6", "level_of_that_hole_above_valence_edge_in_hse06_ev": {"mean": 0.97, "standard_deviation": 0.06, "sites": 6}, "cells_found_to_trap_one_electron_stably_with_nothing_added_in_hse06": "6 of 6", "level_of_that_electron_above_valence_edge_in_hse06_ev": {"mean": 4.61, "standard_deviation": 0.12, "sites": 6}}, "run_times": ["a batch of r²SCAN relaxations in our DFT code, 63 runs (108 atoms): 10 to 5,308 s each on 16 vCPUs (AMD EPYC).", "a batch of HSE06 relaxations in our DFT code, 31 runs (108 atoms): 35 to 8,522 s each on 16 vCPUs (AMD EPYC).", "a batch of HSE06 single points in our DFT code, 6 runs (108 atoms): 1,480 to 2,912 s each on 16 vCPUs (AMD EPYC)."]}